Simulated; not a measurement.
{"formula": "Cr3Si", "space_group": "Pm-3n", "property": "phonon-limited electrical resistivity", "method": {"name": "An attempt at harmonic phonons and their coupling to the electrons by linear response in r²SCAN, without spin–orbit coupling, and then at the Boltzmann equation, whose result our own script scales to the converged plasma energy", "program": "dft", "known_error": "In our tests it gave 0.35 to 1.6 times the measured resistivities of 37 compounds, and typically 0.85 times."}, "notes": ["The remaining notes are on the crystal's structure and ground state.", "r²SCAN can give a metal moments that are too large, or that the real one lacks, and can choose the wrong order."], "caution": "Some of these results are doubtful; see the notes after them.", "values": {"resistivity_300K_microohm_cm": null}, "structure": {"cell": {"a": 4.509}, "sites": [["Cr", "6c", 0.25, 0, 0.5], ["Si", "2a", 0, 0, 0]], "relaxed_in": "r²SCAN", "starting_structure": "a measured one from the Crystallography Open Database"}, "ground_state": {"method": "r²SCAN", "program": "dft", "energy_above_hull_meV_per_atom": 0, "magnetic_order": "antiferromagnetic"}, "notes_on_the_results": {"notes": ["No value is given. The ground state has moments, which a run in PBEsol didn't keep, and this calculation is of the crystal without them.", "The run's numbers follow all the same. They may be far off.", "The DFT code relaxed the crystal again in r²SCAN, where its volume is 1.9% smaller. Linear response gave its harmonic phonons and their coupling to the electrons, on a mesh that stands for a supercell 13 Å wide. The electrons' smearing of 0.4 eV, with which the phonons were calculated, can hide a weak charge-density wave. For the sums over the Fermi surface, the phonons and their coupling were interpolated onto a much denser mesh.", "By the Boltzmann equation, phonons give a perfect crystal 15.7 μΩ cm at 300 K.", "Carriers, in r²SCAN: a plasma energy of 4.90 eV, 0.65 states per eV per atom at the Fermi level, and a root mean square speed of 0.40 × 10⁶ m/s.", "Scattering: λ = 0.39, and λ_tr = 0.38 with each collision counted by how much it turns the current. Half of λ_tr comes from phonons under 33.5 meV. The lifetime, by Drude's formula, is 13.0 fs.", "In μΩ cm, the resistivity is 1207 λ_tr over the square of the plasma energy in eV, times 0.87 for how fully 300 K excites the phonons, and times 0.94 for the rest: the current favours the states that scatter least, and the bands change within kT of the Fermi level. With only the temperature and the phonons' excitation changed, as in Ziman's formula, it rises by 0.427% per K at 300 K, and falls to 0.86 μΩ cm at 77 K, where that formula errs high. Half of the resistivity at 77 K comes from phonons under 30.0 meV.", "The mean free path, weighted by the current, is 5.74 nm. A square wire 8 nm wide along an edge of the cubic cell would have 27.2 μΩ cm, if its walls scatter every electron diffusely. Wires in other directions may differ: in our two tests on cubic metals, they gave up to 7% more in NiAl, and about twice as much in ReO₃.", "By Drude's formula, the resistivity is scaled from the plasma energy on the Fermi surface's mesh to the converged one. The mean free path isn't scaled, and its change with the mesh isn't given. With an eighth of the points on the mesh for the Fermi surface, the resistivity comes out within 1%, and the wire's differs by 8%. The full mesh's density of states is within 3% of the converged one. The phonons' own mesh wasn't refined. The phonons were calculated directly at none of the wavevectors that would double the primitive cell, so an instability there could be missed.", "The remaining notes are on the crystal's structure and ground state.", "Learned potentials relaxed some other structures of this formula and put them higher, and DFT didn't calculate them, so one may still be lower.", "In its magnetic order, a distortion strains the crystal by up to 0.4%, which is averaged out in the structure that is given."]}, "run_times": {"this_property": ["r²SCAN single point, 2 runs (8 atoms): 5 s (5×5×5 k-mesh) and 6 s (11×11×11 k-mesh) on 4 vCPUs (AMD EPYC).", "r²SCAN relaxation (8 atoms, 500 k-points, 5 steps): 7 s on 4 vCPUs (AMD EPYC).", "r²SCAN DFPT electron–phonon coupling with its ground state, Boltzmann resistivity and Eliashberg equations (8 atoms, 6×6×6 k-mesh, 3×3×3 q-mesh, 18×18×18 fine k- and q-mesh): 44 min on 16 vCPUs (AMD EPYC).", "Together these used 12 vCPU-hours."]}}